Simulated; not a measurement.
{"formula": "Ti3Si", "space_group": "Cmcm", "property": "magnetic ground state among collinear orders", "method": {"name": "r²SCAN", "program": "dft", "known_error": "On metals with no moment on V to Ni or in an f shell in our tests, it told rightly whether a magnet has a net moment or is an antiferromagnet in 4 of 7, gave moments to 7 of 18 that have no magnetic order, and made weak magnets' moments several times too large. Its competing phases and elements may have used one too. Put on one zero, their energies agreed within 0.13 meV per atom in nine of ten, but about one magnetic run in fifty ended in another state."}, "notes": ["The moments are spins alone, and a site's is that within a sphere whose radius is about 0.4 of its atom's shortest bond.", "A label such as Ti1 counts that element's sites, in the structure's order."], "caution": "Some of these results are doubtful; see the notes after them.", "structure": {"cell": {"a": 5.926, "b": 9.376, "c": 4.479}, "sites": [["Ti", "4c", 0, 0.1457, 0.25], ["Ti", "8g", 0.2297, 0.4032, 0.25], ["Si", "4c", 0, 0.6689, 0.25]], "relaxed_in": "r²SCAN", "starting_structure": "a calculated one from the Open Quantum Materials Database"}, "values": {"magnetic_order": "antiferromagnetic", "kind_of_order_is_decided_in_this_method": true, "net_moment_μB_per_formula_unit": 0.0, "site_moments_μB": {"Ti1": [0.63, -0.63], "Ti2": [0.19, -0.19]}, "list_of_orders": [{"order": "the ground state's order (spins opposed in 1/4 of the Ti1–Ti2 pairs at 2.78 Å, none of the Ti1–Ti1 pairs at 3.53 Å and none of the Ti2–Ti2 pairs at 3.97 Å)", "energy_meV_per_magnetic_atom": -30}, {"order": "spins opposed in all of the Ti1–Ti1 pairs at 3.53 Å (0.6 μB on only 1/3 of the Ti)", "energy_meV_per_magnetic_atom": -15.2}, {"order": "spins opposed in 1/4 of the Ti1–Ti2 pairs at 2.78 Å, none of the Ti1–Ti1 pairs at 3.53 Å and all of the Ti2–Ti2 pairs at 3.97 Å (0.4 μB on only 2/3 of the Ti)", "energy_meV_per_magnetic_atom": -15.1}, {"order": "parallel spins (0.3 μB on only 1/3 of the Ti)", "energy_meV_per_magnetic_atom": 0}]}, "ground_state": {"method": "r²SCAN", "program": "dft", "energy_above_hull_meV_per_atom": 47}, "notes_on_the_results": {"notes": ["By their coarse meshes of k-points, the list's energies can be several meV off.", "Another structure of this formula, one from the Materials Project in space group P4_2/n, lies 39 meV per atom below the crystal.", "Spins are parallel out to 3.53 Å, and opposed in all of the Ti1–Ti1 pairs at 4.20 Å and in none at 4.48 Å. That leaves out the Ti atoms with smaller moments. The spins form alternating (100) layers, 3.0 Å apart. Only some starts reach its moments, and DFT often gives such a metal moments that the real one lacks, so this one's may not be real.", "This is the lowest state found from 18 collinear starts. The list's distances and energies, per magnetic atom, are from rougher runs with fewer k-points, on one structure close to the final one. With the two compared states relaxed and with the full k-points, this state lies 37 meV per magnetic atom below the state without moments. The list leaves out further states, from −15.0 up. The atoms that count as magnetic here are 1/3 of the Ti."]}}